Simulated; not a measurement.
{"formula": "AgInTeS", "space_group": "I2_12_12_1", "property": "spin–orbit splittings at the band edges", "method": {"name": "r²SCAN with spin–orbit coupling", "program": "dft", "known_error": "In our tests on 11 semiconductors with no atom heavier than tellurium, r²SCAN's split-off energies were typically 5% under the measured ones (in Carrier and Wei, arXiv:cond-mat/0403409), while its gaps are usually too narrow, and its spin splittings have had only one test against measurement (Sakano et al., arXiv:1205.3005)."}, "notes": ["The bands, and so the gap, were made self-consistent with spin–orbit coupling, with no atom moved.", "The remaining notes are on the crystal's structure and ground state.", "r²SCAN+rVV10 puts Cu's and Ag's filled d levels too high, so such a compound's gap is typically 0.6 to 1.1 eV too narrow, and can close.", "With spin–orbit coupling a gap in r²SCAN+rVV10 is usually too narrow, so it needn't be nearer the real one than the gap without."], "values": {"r²SCAN_gap_without_the_coupling_eV": 0.75, "r²SCAN_gap_with_the_coupling_eV": 0.64, "valence_top_at": "Γ", "conduction_bottom_at": "Γ", "valence_split_off_energy_eV": 0.37, "valence_spin_splitting_meV": 0, "valence_spin_splitting_coefficient_α_eV_Å": 0.17, "conduction_spin_splitting_meV": 0, "conduction_spin_splitting_coefficient_α_eV_Å": 0.07}, "structure": {"cell": {"a": 6.017, "b": 6.318, "c": 11.949}, "sites": [["Ag", "4c", 0, 0.25, 0.0927], ["In", "4c", 0, 0.25, 0.6194], ["Te", "4a", 0.7733, 0, 0.25], ["S", "4b", 0.25, 0.975, 0]], "relaxed_in": "r²SCAN+rVV10", "starting_structure": "a calculated one, made by putting other elements into a structure from the Materials Project or the Crystallography Open Database and relaxing it with the learned potential PET-OMat"}, "ground_state": {"method": "r²SCAN+rVV10", "program": "dft", "energy_above_hull_meV_per_atom": 44, "magnetic_order": "none"}, "notes_on_the_results": {"notes": ["Without the coupling, the valence edge at Γ has three levels within 133 meV. With it, the second pair of levels there lies 52 meV lower than the first, and the third 412 meV lower. That fits one threefold level which the crystal field has split, with a split-off energy of 368 meV, though the levels' orbitals weren't examined.", "Without the coupling, the conduction edge isn't a threefold level that lies clear of the other bands, so it gets no split-off energy.", "Spins at the valence edge: the band's two branches lie within 1 meV of each other. Near Γ they part by 2αk, with a linear coefficient α of 0.17 eV Å across [0 1 0] and 0.12 along it. The spins point towards the point or away from it, in a radial pattern, one way where k lies along [1 0 0] and the other way where it lies across that. Their component along any one axis makes up at most 43% of their squared length, with each direction of k weighted by its splitting squared. By the same measure, Rashba's pattern makes up 0%. But the spin–orbit field that splits the branches keeps less to one axis than the spins do, since they follow it more fully along some axes than along others. The field's share, which is the largest α² over the sum of α² along α's three principal axes, is 40%, and counts as the overall share.", "Spins at the conduction edge: the band's two branches lie within 1 meV of each other. Near Γ they part by 2αk, with a linear coefficient α of 0.07 eV Å along [0 0 1] and next to nothing across it. The spins turn the opposite way to k as k goes round the point, in Dresselhaus's pattern. Their component along any one axis makes up at most 76% of their squared length, with each direction of k weighted by its splitting squared. By the same measure, Rashba's pattern makes up 0%."]}, "run_times": {"this_property": ["r²SCAN single point, 2 runs (8 atoms): 9 s (48 k-points) and 12 s (180 k-points) on 4 vCPUs (AMD EPYC).", "r²SCAN single point with band energies, 2 runs (8 atoms, 5×5×5 k-mesh): 11 s (bands at 4 k-points) and 25 s (bands at 102 k-points) on 4 vCPUs (AMD EPYC).", "r²SCAN+SOC single point with band energies (8 atoms, 72 k-points, with a search for the band edges over many further k-points): 29 s on 16 vCPUs (AMD EPYC).", "Together these used 12 vCPU-minutes."]}}